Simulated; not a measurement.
{"formula": "YRhAgAu", "space_group": "Pmmm", "property": "electric field gradients and quadrupole couplings", "method": {"name": "r²SCAN", "program": "dft", "known_error": "These runs use's own PAW data, which differ from the ground state's."}, "notes": ["The gradients are for atoms at rest. Vzz is the tensor's principal value of largest size. A coupling is the size of eQVzz/h, for the isotope's tabulated quadrupole moment Q (Stone, IAEA, INDC(NDS)-0833, 2021).", "Spin–orbit coupling is left out, which can move the gradients at and beside Au. In our tests it moved some heavy elements' by next to nothing, and Bi's in Bi₂Se₃ by over half."], "caution": "Some of these results are doubtful; see the notes after them.", "structure": {"cell": {"a": 4.002, "b": 4.095, "c": 4.428}, "sites": [["Y", "1a", 0, 0, 0], ["Rh", "1f", 0.5, 0.5, 0], ["Ag", "1g", 0, 0.5, 0.5], ["Au", "1d", 0.5, 0, 0.5]], "relaxed_in": "r²SCAN", "starting_structure": "a calculated one from the Alexandria database"}, "values": {"sites": {"Y": {"Vzz_1e21_V_per_m2": -2.59, "asymmetry": 0.1}, "Rh": {"Vzz_1e21_V_per_m2": -7.45, "asymmetry": 0.21}, "Ag": {"Vzz_1e21_V_per_m2": -6.45, "asymmetry": 0.28}, "Au": {"Vzz_1e21_V_per_m2": 15.5, "asymmetry": 0.75, "Vzz_axis": "along a", "isotope": "197Au", "quadrupole_coupling_size_MHz": 205, "highest_NQR_line_MHz": 112}}}, "ground_state": {"method": "r²SCAN", "program": "dft", "energy_above_hull_meV_per_atom": 58, "magnetic_order": "none"}, "notes_on_the_results": {"notes": ["By Löwdin's projections in the DFT code, Au's d orbitals hold 9.63 electrons, and dxy + dx²−y² − (dxz + dyz)/2 − dz² is +0.01, with z along the axis of Vzz. These counts move charge from anions to cations, so they compare only between sites with like neighbours, and to about 0.03 electron. A positive imbalance makes Vzz more positive, but uneven p orbitals, which aren't counted, often outweigh it.", "The gradient at Au is less sure than the known error says. Those of linear gold(I) were 11 to 38% too small, and those of square-planar gold(III) up to 1.9 mm/s off, most of all where the measured one is near zero.", "At Y, Rh and Ag, a coarser mesh of k-points may change the gradient by up to a quarter, or by 0.04 × 10²¹ V/m² where it is small."]}, "run_times": {"this_property": ["r²SCAN single point with electric field gradients (4 atoms, 13,680 k-points): 2.5 min on 4 vCPUs (Intel Xeon).", "r²SCAN single point with electric field gradients on a coarser k-mesh as a check (4 atoms, 5,096 k-points): 98 s on 4 vCPUs (Intel Xeon).", "r²SCAN single point (4 atoms, 2,904 k-points): 31 s on 4 vCPUs (AMD EPYC).", "Together these used 18 vCPU-minutes."]}}